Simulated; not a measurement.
{"step": "cyclo[C(CH3)(SiCl)CHCHCHCH]* → (MeCp)* + SiCl*", "abbreviations": {"MeCp": "methylcyclopentadienyl, C6H7"}, "face": "ZrSi₂(021)", "about": "Part of a network of reactions for the thermal atomic layer deposition of ZrSi2 on itself. The slab was cut from the crystal at rev-vdW-DF2's lattice (a = 3.698, b = 14.789, c = 3.674 Å), and is 8.9 Å thick, with its lowest 56% of atoms held and Si outermost. In rev-vdW-DF2 it had the lowest surface energy, by only 2.8%, of 36 endings of 9 low-index faces that aren't polar, each in its smallest cell, at chemical potentials midway between those of the film's equilibria with its two neighbouring solids. In rev-vdW-DF2's tests of this slab with Cl, CO and an adatom, a finer k-mesh than the energies' moved an energy of adsorption by up to 0.02 eV (1.3%), a wider cell (where the site was the same) by 0.03 eV (2.3%), and more held layers by 0.10 eV (7.1%), where the percentages are of those energies' mean size. By rev-vdW-DF2's static energies this ending would take up more Si even at the film's Si-poor limit, so a lone fragment here binds to a face that would probably be partly covered.", "method": "Plane-wave PAW DFT in our DFT code. rev-vdW-DF2 made the structures and vibrations, from starts that learned potentials proposed, and r²SCAN+rVV10, optB88-vdW and RPBE are single points on those structures. optB88-vdW is close kin to rev-vdW-DF2, so their agreement shows little, and RPBE has no dispersion, so it binds large fragments too weakly. A star marks what is adsorbed. Each fragment is alone in its cell on a clean face, where a film that grows is crowded and rough. Energies are electronic, with no zero-point energy unless they say so. The slab is Zr18Si36, with its lowest 30 atoms held, in a cell of 0.92 nm² by 27.5 Å, with a dipole correction. Its k-mesh is 2×2 shifted for structures and 3×3 for energies, which are extrapolated from a Gaussian smearing of 0.2 eV. Each energy had a search for lower electronic states. rev-vdW-DF2's also tested for a magnet, and the other methods have spin only where it found one. Wavenumbers are with the slab held still, so by the reduced mass the stretch of a bond to one of its atoms is too low, by up to about half where that atom is much the lighter. Reactants and products are each at their lowest found, and apart, from runs that aren't among those timed here. Atoms count as bonded within 1.22 times the sum of their covalent radii plus 0.1 Å, and hollows of different stacking aren't told apart.", "search": "The learned potential PET-MAD began 18 scans and 40 guesses with the bonds half made, and refined the lowest, which it also tried at 24 other places. Another learned potential climbed from 32 copies of the lowest tops. DFT tried 3 of the lowest paths, and a lower one may exist. Moves between sites and conformers are taken to be faster than the step. One calculator jumped between all these structures, which is the likely cause of any warning on its trajectory's energy.", "known_errors": ["Against 15 barriers of small molecules on Ru, Rh, Ir and NiAl, derived from measurements (three are those of functionals that match molecular beams, one of them RPBE), the mean absolute error was 0.41 eV (46% of the mean size) in rev-vdW-DF2, 0.50 (55%) in r²SCAN+rVV10, 0.35 (39%) in optB88-vdW and 0.16 (18%) in RPBE. On average rev-vdW-DF2 put the 7 from the gas 0.56 eV (77%) too low, the 5 splittings on the surface 0.29 eV (31%) too low and the 3 recombinations 0.28 eV (22%) too high. In rev-vdW-DF2, 29 differences between them of over 0.2 eV (0.87 on average) were 58% off, and 86% had the right sign. So rev-vdW-DF2 missed our pass mark (0.2 eV and 25%, with differences under 50% off and 85% right in sign). RPBE met it. Trends between faces are barely tested. No measured case had a halogen, a precursor or a large ligand, or was on Mo or a silicide.", "A random 162 steps were searched again on PET-MAD alone, about three times as hard and from another seed. In rev-vdW-DF2 its top was over 0.1 eV lower (about 14% of a typical barrier) in 24, and that much higher in 11. Only 10 of the lower ones were converged saddles that lead to the products, and those were at most 0.5 eV lower.", "As a test of the program alone, VASP made r²SCAN+rVV10 single points on the same structures for 1099 steps of smaller fragments without spin. Its barriers differed from our DFT code's by a mean 0.004 eV (0.6% of their mean size), and by at most 0.03."], "outcome": "The top is a saddle that was converged on DFT's forces, with a negative curvature along its mode. DFT relaxations from its two sides gave the structures before and after it. Those could stop at 0.05 eV/Å, so either may be a shelf and no true minimum.", "top_above_the_reactants_eV": {"rev-vdW-DF2": 0.23, "r²SCAN+rVV10": 0.25, "optB88-vdW": 0.21, "RPBE": 0.2, "range": "0.05 eV, 22% of their mean size (0.04 eV without RPBE)"}, "reaction_energy_eV": {"rev-vdW-DF2": -0.81, "r²SCAN+rVV10": -0.92, "optB88-vdW": -0.79, "RPBE": -0.99, "range": "0.20 eV, 23% of their mean size (0.13 eV without RPBE)", "signs": "agree"}, "rates": {"about": "By transition-state theory, at kT/h over the highest in free energy of the top and the two sides, with no tunnelling, diffusion or count of equivalent paths. Where two fragments meet, a constant is per site, and is to be multiplied by both coverages. The adsorbate's atoms vibrate harmonically on a rigid slab, with imaginary modes and those under 50 cm⁻¹ raised to that, which understates the entropy of what is loosely bound.", "°C": [200, 300, 400], "forward": {"rev-vdW-DF2_zero_point_change_to_the_top_eV": -0.02, "rev-vdW-DF2_prefactor_over_the_top_at_300_°C_per_s": "1.7e+13", "log10_rate_constant_per_s": {"rev-vdW-DF2": [10.9, 11.3, 11.6], "r²SCAN+rVV10": [10.7, 11.2, 11.5], "optB88-vdW": [11.2, 11.6, 11.8], "RPBE": [11.2, 11.6, 11.9], "range": [0.5, 0.4, 0.4], "range_without_RPBE": [0.5, 0.4, 0.3]}}, "backward": {"rev-vdW-DF2_zero_point_change_to_the_top_eV": -0.03, "rev-vdW-DF2_prefactor_over_the_top_at_300_°C_per_s": "1.9e+12", "log10_rate_constant_per_s": {"rev-vdW-DF2": [1.5, 3.4, 4.7], "r²SCAN+rVV10": [0.1, 2.3, 3.8], "optB88-vdW": [2.0, 3.8, 5.1], "RPBE": [-0.1, 2.1, 3.6], "range": [2.1, 1.7, 1.5], "range_without_RPBE": [1.9, 1.5, 1.3]}}}, "in_rev-vdW-DF2": {"apart": {"cyclo[C(CH3)(SiCl)CHCHCHCH]*": "Si to 1 Si and 1 Zr; C to 1 Si and 1 Zr; H to 1 Zr; C to 1 Si", "(MeCp)*": "C to 1 Zr; C to 1 Si", "SiCl*": "Si to 3 Si and 2 Zr"}, "along_the_path": {"before": {"eV_against_the_top_on_the_structures_mesh": -0.06, "parting_C5–Si6_Å": 2.0, "bonded": "Si to 1 Si and 1 Zr; C to 1 Si and 1 Zr; C to 1 Si"}, "top": {"eV_against_the_top_on_the_structures_mesh": 0.0, "parting_C5–Si6_Å": 2.29, "bonded": "Si to 2 Si and 1 Zr; C to 1 Zr; C to 1 Si"}, "after": {"eV_against_the_top_on_the_structures_mesh": -0.56, "parting_C5–Si6_Å": 3.85, "bonded": "Si to 2 Si and 2 Zr; C to 1 Zr; C to 1 Si"}}, "at_the_top": {"bonds_to_the_slab_Å": {"Si6–Si(s)": [2.35, 2.87], "Si6–Zr(s)": [2.7], "C12–Zr(s)": [2.83], "C14–Si(s)": [2.01]}, "own_bonds_Å": {"C1–C5": 1.51, "C5–Si6": 2.29, "Si6–Cl7": 2.13, "C5–C8": 1.43, "C8–C10": 1.41, "C10–C12": 1.39, "C5–C14": 1.51, "C12–C14": 1.48}, "bader_charge_e": -0.67, "bader_charges_e": {"C1": 0.03, "C5": -0.2, "Si6": 0.73, "Cl7": -0.74, "C8": -0.05, "C10": -0.02, "C12": -0.15, "C14": -0.5}, "work_function_eV": {"clean": 4.95, "with_it": 4.15}, "d_band_centre_of_the_bonded_atoms_when_clean_eV": 1.3, "largest_move_of_a_slab_atom_Å": 0.19, "wavenumbers_cm-1": "142i 58 63 80 93 123 135 170 189 200 223 255 290 353 470 535 597 628 774 792 828 854 897 921 951 977 996 1050 1058 1138 1208 1235 1341 1353 1377 1430 1434 1451 2893 2917 2959 2969 3030 3115 3132", "structure_Å": "C1 0.00 0.00 3.15; H2 -0.14 -0.91 3.75; H3 0.24 0.83 3.83; H4 0.87 -0.15 2.49; C5 -1.24 0.36 2.35; Si6 -1.51 -1.56 1.14; Cl7 -1.79 -2.91 2.76; C8 -2.56 0.28 2.87; H9 -2.90 -0.47 3.58; C10 -3.37 1.30 2.32; H11 -4.44 1.42 2.50; C12 -2.58 2.13 1.54; H13 -2.84 3.16 1.25; C14 -1.21 1.58 1.48; H15 -0.40 2.28 1.70; Zr(s) -0.43 -1.34 -1.32; Si(s) -3.27 -1.71 -0.42; Si(s) -0.06 -3.76 0.00; Zr(s) -3.39 2.85 -1.07; Si(s) -1.02 1.29 -0.50"}}, "run_times": ["a search for a fragment's poses with the learned potential PET-MAD (69 atoms): 477 s on 16 vCPUs (Intel Xeon).", "a search for a step's saddles with the learned potential PET-MAD (69 atoms): 470 s on 16 vCPUs (Intel Xeon).", "rev-vdW-DF2 search for a saddle and its ends in our DFT code, with the learned potential PET-MAD choosing the steps, 2 runs (69 atoms): 341 to 506 s each on 16 vCPUs (AMD EPYC, Intel Xeon).", "rev-vdW-DF2 relaxation of a slab in our DFT code (54 atoms): 18 s on 16 vCPUs (AMD EPYC).", "rev-vdW-DF2 single point on a slab in our DFT code, with a search for lower electronic states, 3 runs (54 to 69 atoms): 10 to 330 s each on 16 vCPUs (AMD EPYC, Intel Xeon).", "r²SCAN+rVV10 single point on a slab in our DFT code, with a search for lower electronic states, 2 runs (54 to 69 atoms): 151 to 227 s each on 16 vCPUs (Intel Xeon).", "optB88-vdW single point on a slab in our DFT code, with a search for lower electronic states, 2 runs (54 to 69 atoms): 43 to 75 s each on 16 vCPUs (Intel Xeon).", "RPBE single point on a slab in our DFT code, with a search for lower electronic states, 2 runs (54 to 69 atoms): 37 to 42 s each on 16 vCPUs (Intel Xeon).", "searches for saddles and their ends with a learned potential, and not DFT (69 atoms): 25 s on one shared H100.", "rev-vdW-DF2 force constants of an adsorbate by finite differences in our DFT code, 3 runs (69 atoms): 359 to 937 s each on 16 vCPUs (AMD EPYC, Intel Xeon)."]}